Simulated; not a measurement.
{"formula": "Tl4Sc3NpTe8", "space_group": "R-3m", "property": "Mössbauer parameters", "of": {"nucleus": "237Np"}, "method": {"name": "r²SCAN+rVV10", "program": "dft", "known_error": "In our tests its isomer shifts missed 6 measured ones by 6 mm/s on average, of a range of 92."}, "notes": ["The parameters are for atoms at rest. They are calculated with harder PAW data than usual. Velocities are for the γ ray of 59.54 keV. The coupling is eQVzz, for the ground level's tabulated quadrupole moment Q of +3886 mb (Stone, IAEA, INDC(NDS)-0833, 2021).", "The isomer shift is against NpAl₂, from the density at the nucleus by a straight line that is fitted to the measured shifts of 6 sites. So few sites, of which only one is in a metal, make the known error itself unsure. The one of Np(VI) was missed by 16 mm/s when it was left out of the fit. We haven't compared this nucleus's calculated couplings with measured ones.", "Spin–orbit coupling is left out, which can move the gradients at and beside Tl, Np and Te. In our tests it moved some heavy elements' by next to nothing, and Bi's in Bi₂Se₃ by over half.", "The gradients are those of the magnetic state, whose order, uneven filling of the orbitals or slight distortion can give a site a gradient or an asymmetry that the structure's symmetry forbids.", "The remaining notes are on the crystal's structure and ground state.", "A partly filled 5f shell has several states in r²SCAN, and a calculation can end in one that is up to 0.1 eV per atom above the lowest, with another gap and another ranking of the magnetic orders.", "The ground state's moments on neptunium are the spins alone, without the orbital moments that spin–orbit coupling brings. The real moments on neptunium, and their order, may be quite different, or they may vanish.", "The ground state's band edges weren't searched for again with spin–orbit coupling, so its gap with that may be too wide. The ground state's two gaps alone don't show whether spin–orbit coupling has inverted the bands.", "With spin–orbit coupling a gap in r²SCAN+rVV10 is usually too narrow, unless the bands are inverted, so it needn't be nearer the real one than the gap without.", "r²SCAN+rVV10 can choose the wrong magnetic order, or give one to a crystal that really has none."], "caution": "The crystal's structure or ground state is in some doubt; see the notes after the results.", "values": {"sites": {"Np": {"isomer_shift_mm_per_s": 21, "quadrupole_coupling_mm_per_s": null}}}, "structure": {"cell": {"a": 8.615, "c": 24.106}, "sites": [["Tl", "3a", 0, 0, 0], ["Tl", "9e", 0.5, 0, 0], ["Sc", "9d", 0.5, 0, 0.5], ["Np", "3b", 0, 0, 0.5], ["Te", "6c", 0, 0, 0.2343], ["Te", "18h", 0.1589, 0.8411, 0.0966]], "relaxed_in": "r²SCAN+rVV10", "starting_structure": "a calculated one from the Alexandria database"}, "ground_state": {"method": "r²SCAN+rVV10", "program": "dft", "energy_above_hull_meV_per_atom": 13, "magnetic_order": "antiferromagnetic", "kind_of_order_is_decided_in_this_method": false}, "notes_on_the_results": {"notes": ["At Np the calculation gives a quadrupole coupling eQVzz of +8.41 mm/s, from Vzz = +4.30 at right angles to c and η = 0.78, with Vzz in 10²¹ V/m².", "No quadrupole coupling is given as a value, since the f shell may be partly filled, and this calculation can't be relied on for which of its orbitals are filled.", "No hyperfine field is given, since at Np it usually comes mostly from the 5f electrons' orbital moment, which needs spin–orbit coupling.", "The remaining notes are on the crystal's structure and ground state.", "The magnetic order is undecided, since the lowest states are too close to rank with confidence.", "In r²SCAN+rVV10, a gap as narrow as this crystal's is often half the real one, or less."]}, "run_times": {"this_property": ["r²SCAN+rVV10 single point with electric field gradients (32 atoms, 54 k-points, spin-polarised, 800 eV cutoff): 13 min on 32 vCPUs (Intel Xeon)."]}}